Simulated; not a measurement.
{"formula": "Ca3NpPu2N6", "space_group": "C2/m", "property": "Mössbauer parameters", "of": {"nucleus": "237Np"}, "method": {"name": "r²SCAN", "program": "dft", "known_error": "In our tests its isomer shifts missed 6 measured ones by 6 mm/s on average, of a range of 92."}, "notes": ["The parameters are for atoms at rest. They are calculated with harder PAW data than usual. Velocities are for the γ ray of 59.54 keV. The coupling is eQVzz, for the ground level's tabulated quadrupole moment Q of +3886 mb (Stone, IAEA, INDC(NDS)-0833, 2021).", "The isomer shift is against NpAl₂, from the density at the nucleus by a straight line that is fitted to the measured shifts of 6 sites. So few sites, of which only one is in a metal, make the known error itself unsure. The one of Np(VI) was missed by 16 mm/s when it was left out of the fit. We haven't compared this nucleus's calculated couplings with measured ones.", "Spin–orbit coupling is left out, which can move the gradients at and beside Np and Pu. In our tests it moved some heavy elements' by next to nothing, and Bi's in Bi₂Se₃ by over half.", "The gradients are those of the magnetic state, whose order, uneven filling of the orbitals or slight distortion can give a site a gradient or an asymmetry that the structure's symmetry forbids.", "The remaining notes are on the crystal's structure and ground state.", "A partly filled 5f shell has several states in r²SCAN, and a calculation can end in one that is up to 0.1 eV per atom above the lowest, with another gap and another ranking of the magnetic orders. In our tests, r²SCAN's volumes for metals with moments on uranium, plutonium or americium ran from 6% too small to 15% too large.", "The ground state's moments on neptunium and plutonium are the spins alone, without the orbital moments that spin–orbit coupling brings. The real moments on neptunium and plutonium, and their order, may be quite different, and in many such metals they vanish.", "DFT can miss strong correlation in the 5f bands of neptunium and plutonium, so the real states at the Fermi level may be quite different.", "r²SCAN can give a metal moments that are too large, or that the real one lacks, and can choose the wrong order."], "caution": "The crystal's structure or ground state is in some doubt; see the notes after the results.", "values": {"sites": {"Np": {"isomer_shift_mm_per_s": -24, "quadrupole_coupling_mm_per_s": null}}}, "structure": {"cell": {"a": 6.064, "b": 10.538, "c": 6.008, "beta": 108.94}, "sites": [["Ca", "2a", 0, 0, 0], ["Ca", "4g", 0, 0.333, 0], ["Np", "2d", 0, 0.5, 0.5], ["Pu", "4h", 0, 0.1669, 0.5], ["N", "4i", 0.2593, 0, 0.7173], ["N", "8j", 0.2387, 0.3359, 0.7196]], "relaxed_in": "r²SCAN", "starting_structure": "a calculated one from the Alexandria database"}, "ground_state": {"method": "r²SCAN", "program": "dft", "energy_above_hull_meV_per_atom": 0, "magnetic_order": "ferromagnetic", "kind_of_order_is_decided_in_this_method": false}, "notes_on_the_results": {"notes": ["At Np the calculation gives a quadrupole coupling eQVzz of +69.80 mm/s, from Vzz = +35.7 at 52° to its shortest bond (to N) and η = 0.34, with Vzz in 10²¹ V/m².", "No quadrupole coupling is given as a value, since the f shell may be partly filled, and this calculation can't be relied on for which of its orbitals are filled.", "No hyperfine field is given, since at Np it usually comes mostly from the 5f electrons' orbital moment, which needs spin–orbit coupling.", "The remaining notes are on the crystal's structure and ground state.", "The magnetic order is undecided, since the states that were compared may fill their orbitals differently.", "The ground state's bands, in r²SCAN, touch or overlap only slightly, and that functional can close a real gap.", "Spin–orbit coupling takes the ground state's density of states at the Fermi level from 0.10 to 0.50 per eV per atom."]}, "run_times": {"this_property": ["r²SCAN single point with electric field gradients, 2 runs (12 atoms, spin-polarised, 800 eV cutoff): 8.9 min (8×8×8 k-mesh) and 13 min (972 k-points) on 16 vCPUs (Intel Xeon)."]}}